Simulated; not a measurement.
{"formula": "Y2PoSe2", "space_group": "Immm", "property": "spin–orbit splittings at the band edges", "method": {"name": "r²SCAN with spin–orbit coupling", "program": "dft", "known_error": "In our tests on 11 semiconductors with no atom heavier than tellurium, r²SCAN's split-off energies were typically 5% under the measured ones (in Carrier and Wei, arXiv:cond-mat/0403409), while its gaps are usually too narrow, and its spin splittings have had only one test against measurement (Sakano et al., arXiv:1205.3005)."}, "notes": ["The bands, and so the gap, were made self-consistent with spin–orbit coupling, with no atom moved.", "The crystal has an inversion, which with time reversal keeps every level twofold, so no band's spins are split.", "Coordinates of k are in the reciprocal axes of the conventional cell.", "The remaining notes are on the crystal's structure and ground state.", "Nearly all the compounds of Po from which the hull is built are copies of like elements' compounds, so a missing competing phase is likelier than usual.", "Without spin–orbit coupling, the gap in r²SCAN+rVV10 of a compound of Pb, Bi or Po can be far wider than the real one, as it is in PbTe and Bi₂Te₃.", "With spin–orbit coupling a gap in r²SCAN+rVV10 is usually too narrow, so it needn't be nearer the real one than the gap without."], "values": {"r²SCAN_gap_without_the_coupling_eV": 1.67, "r²SCAN_gap_with_the_coupling_eV": 1.25, "valence_top_at": "Γ", "conduction_bottom_at": "near k = (0.3, 0, 0.99)", "valence_spin_splitting_meV": 0, "valence_spin_splitting_coefficient_α_eV_Å": 0, "conduction_spin_splitting_meV": 0, "conduction_spin_splitting_coefficient_α_eV_Å": 0}, "structure": {"cell": {"a": 4.273, "b": 5.625, "c": 13.566}, "sites": [["Y", "4i", 0, 0, 0.168], ["Po", "2b", 0, 0.5, 0.5], ["Se", "4j", 0.5, 0, 0.3072]], "relaxed_in": "r²SCAN+rVV10", "starting_structure": "a guess, made by putting other elements into another crystal's structure, with its cell estimated from like compounds, by learned potentials and a fit to DFT's volumes"}, "ground_state": {"method": "r²SCAN+rVV10", "program": "dft", "energy_above_hull_meV_per_atom": 24, "magnetic_order": "none"}, "notes_on_the_results": {"notes": ["Without the coupling, the valence edge at Γ has three levels within 310 meV. With it, the second pair of levels there lies 290 meV lower than the first, and the third 1.52 eV lower. The closest fit to one threefold level has a split-off energy of 1.35 eV. That doesn't count as a value, since levels so far apart may be unrelated, and fit by chance.", "Without the coupling, the conduction edge isn't a threefold level that lies clear of the other bands, so it gets no split-off energy."]}, "run_times": {"this_property": ["r²SCAN single point, 2 runs (5 atoms): 4 s (64 k-points) and 6 s (240 k-points) on 4 vCPUs (AMD EPYC).", "r²SCAN single point with band energies, 3 runs (5 atoms, 64 k-points): from 5 s (bands at 22 k-points) to 8 s (bands at 78 k-points) on 4 vCPUs (AMD EPYC), summing to 19 s.", "r²SCAN+SOC single point with band energies (5 atoms, 64 k-points, with a search for the band edges over many further k-points): 32 s on 16 vCPUs (AMD EPYC).", "Together these used 10 vCPU-minutes."]}}